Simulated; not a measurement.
{"formula": "CaBi2PdO6", "space_group": "R3", "property": "effective masses", "method": {"name": "r²SCAN without spin–orbit coupling or phonons, as the bare bands' conductivity masses, averaged over each edge's carriers at 300 K", "program": "The DFT code and BoltzTraP2 26.3.1", "known_error": "In our tests against HSE06 with spin–orbit coupling, r²SCAN's mean masses were 8% off for the electrons of 12 semiconductors and 13% off for the holes of nine, which were mostly too light."}, "notes": ["A carrier's mass is the harmonic mean over directions.", "The distance to the next band is the least at one k-point, among the states within 0.1 eV of the edge.", "Spin–orbit coupling on its heavy atoms can change the masses markedly.", "Coordinates of k are in the reciprocal axes of the conventional cell.", "The remaining notes are on the crystal's structure and ground state.", "In our tests on compounds of Rh, Ir, Pd, Pt or Au with oxygen or a halogen, the gap in r²SCAN was typically 30 to 50% narrower than HSE06's, which may itself be too wide."], "structure": {"cell": {"a": 5.8, "c": 14.47}, "sites": [["Ca", "3a", 0, 0, 0], ["Bi", "3a", 0, 0, 0.2189], ["Bi", "3a", 0, 0, 0.7254], ["Pd", "3a", 0, 0, 0.5151], ["O", "9b", 0.0062, 0.4121, 0.7779], ["O", "9b", 0.0457, 0.7636, 0.602]], "relaxed_in": "r²SCAN", "starting_structure": "a calculated one from the Alexandria database"}, "values": {"electron_mass_mₑ": 1.2, "electron_masses_by_direction_mₑ": {"in the ab plane": 1.1, "along c": 1.3}, "electron_density_of_states_mass_mₑ": 2.4, "effective_density_of_conduction_states_at_300_K_per_cm3": 9.2e+19, "conduction_bottom_at": "zone-boundary point k = (0, 0.5, 1)", "distance_to_the_next_conduction_band_eV": 0.45, "hole_mass_mₑ": 2.2, "hole_masses_by_direction_mₑ": {"in the ab plane": 2.8, "along c": 1.6}, "hole_density_of_states_mass_mₑ": 2.1, "effective_density_of_valence_states_at_300_K_per_cm3": 7.5e+19, "valence_top_at": "zone-boundary point k = (0, 0, 1.5)", "distance_to_the_next_valence_band_eV": 0.39}, "ground_state": {"method": "r²SCAN", "program": "dft", "energy_above_hull_meV_per_atom": 58, "magnetic_order": "none"}, "run_times": {"this_property": ["r²SCAN single point with band energies (10 atoms, 4×4×4 k-mesh, bands at 60 k-points): 13 s on 4 vCPUs (AMD EPYC).", "r²SCAN single point with band energies, 4 runs (10 atoms, 4×4×4 k-mesh): from 12 s (bands at 262 k-points) to 17 s (bands at 286 k-points) on 16 vCPUs (AMD EPYC), summing to 55 s.", "BoltzTraP2, band interpolation and Boltzmann transport (10 atoms, 4 bands, 568 irreducible k-points): 8 s on 4 vCPUs (AMD EPYC).", "Together these used 16 vCPU-minutes."]}}